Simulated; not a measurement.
{"step": "Mo(N(CH3)2)4* → Mo(N(CH3)2)3* + N(CH3)2*", "covered_by": "H*, 8 in the cell, or 4.8 a nm²", "face": "tetragonal MoSi₂(112)", "about": "Part of a network of reactions for the thermal atomic layer deposition of MoSi2 on itself. The slab was cut from the crystal at rev-vdW-DF2's lattice (a = 3.215, c = 7.867 Å), and is 8.3 Å thick, with its lowest 57% of atoms held and Si outermost. In rev-vdW-DF2 it had the lowest surface energy of 19 endings of 9 low-index faces that aren't polar, each in its smallest cell, at chemical potentials midway between those of the film's equilibria with its two neighbouring solids. In rev-vdW-DF2's tests of this slab with Cl, CO and an adatom, a finer k-mesh than the energies' moved an energy of adsorption by up to 0.02 eV (1.8%), a wider cell (where the site was the same) by 0.03 eV (2.3%), and more held layers by 0.09 eV (7.4%), where the percentages are of those energies' mean size. Its outer atoms shift off their symmetric places, in patterns that lie within 0.02 eV a cell of one another. The film is taken to be this form of the crystal, though it may grow in another, or be amorphous.", "method": "Plane-wave PAW DFT in our DFT code. rev-vdW-DF2 made the structures and vibrations, from starts that learned potentials proposed, and r²SCAN+rVV10, optB88-vdW and RPBE are single points on those structures. optB88-vdW is close kin to rev-vdW-DF2, so their agreement shows little. RPBE has no dispersion, so it binds large fragments too weakly, to the slab and to each other. A star marks what is adsorbed. Energies are electronic, with no zero-point energy unless they say so. PET-MAD ran with D3 dispersion. The slab is Mo32Si80, with its lowest 64 atoms held, in a cell of 1.65 nm² by 27.5 Å, with a dipole correction. Its k-mesh is 2×2 shifted for structures and 2×2 shifted for energies, which are extrapolated from a Gaussian smearing of 0.2 eV. Each energy had a search for lower electronic states. rev-vdW-DF2's also tested for a magnet, and the other methods have spin only where it found one. In a bond or a structure the slab's atoms are marked (s) and the layer's (l), and z is from the slab's highest atom under the layer alone. Atoms count as bonded within 1.22 times the sum of their covalent radii plus 0.1 Å, and hollows of different stacking aren't told apart. Wavenumbers are with the slab held still, so by the reduced mass the stretch of a bond to one of its atoms is too low, by up to about half where that atom is much the lighter. The layer is held still too, so the stretch of a heavy atom's bond to one of its light atoms can be several times too low. The layer's copies are spectators, and whatever the equation names is added to them. Every structure has that same count, which stay whole on the slab but are arranged anew, and its energy is taken against the layer alone, as its own search arranged it, which needn't be the lowest way. What is added can squeeze the spectators into the rest of a small cell, which can cost more than on a wide face at this coverage. Only a metal atom that is added, bare or in a complex, may bond to spectators, and not if one of its ligands is their like. Any other bond to one counts as another species, and so as another step. Whether such a layer would form, or last at a process's temperature, isn't tested here. Each reactant and product is at its lowest found, in a cell of its own with the whole layer. But Mo(N(CH3)2)4* was sought by landing the free molecule, so a lower form may lie behind a barrier. A path may pass through such a form, and the values still count from the given one.", "the_layer_alone_in_rev-vdW-DF2": {"copies_by_their_bonds": {"H to 1 Si": 7, "H to 1 Mo and 1 Si": 1}}, "search": "The learned potential PET-MAD began 18 scans and 40 guesses with the bonds half made, tried tops in 128 further arrangements of the spectators, and refined the lowest. Another search began from a low pose of Mo(N(CH3)2)4* that DFT had relaxed. DFT tried only the lowest few paths, and a lower one may exist. Moves between sites, of the spectators too, are taken to be faster than the step.", "known_errors": ["Against 15 barriers of small molecules on Ru, Rh, Ir and NiAl, derived from measurements (three are those of functionals that match molecular beams, one of them RPBE), the mean absolute error was 0.41 eV (46% of the mean size) in rev-vdW-DF2, 0.50 (55%) in r²SCAN+rVV10, 0.35 (39%) in optB88-vdW and 0.16 (18%) in RPBE. On average rev-vdW-DF2 put the 7 from the gas 0.56 eV (77%) too low, the 5 splittings on the surface 0.29 eV (31%) too low and the 3 recombinations 0.28 eV (22%) too high. In rev-vdW-DF2, 29 differences between them of over 0.2 eV (0.87 on average) were 58% off, and 86% had the right sign. So rev-vdW-DF2 missed our pass mark (0.2 eV and 25%, with differences under 50% off and 85% right in sign). RPBE met it. Trends between faces are barely tested. No measured case had a halogen, a precursor or a large ligand, or was on Mo or a silicide.", "In all 26 whole reactions that were checked against tabulated enthalpies (of metal halides, carbonyls and RuO₄), all four methods put the way from the gaseous precursor to the film too far uphill, by a mean 1.6 to 1.9 eV a molecule (47% to 57% of the mean size). Their spread doesn't show this error, and how it's shared among the steps is unknown.", "That check is of clean faces. Among spectators only two values were checked, water's binding among O on Ru and CO's barrier to burning among O on Rh (with 0.44 of a layer, against the measured 0.5), and the mean absolute error was 0.18 eV (20% of the mean size) in rev-vdW-DF2, 0.33 (37%) in r²SCAN+rVV10, 0.18 (21%) in optB88-vdW and 0.27 (30%) in RPBE. These are too few for a pass.", "A lower arrangement may exist. A fragment that is no step's reactant has seldom had such a start.", "Of 161 random states and tops on covered faces, a search twice as long from another seed found one lower by over 0.1 eV for 29 (18%), by 1.12 eV at most, and only a higher one for 25. It found one for 1 of the 2 that had none.", "In 14 random cases with no spin in the narrower cells, VASP's r²SCAN+rVV10 gave the saddles' heights over their two ends within 0.008 eV of this program's on average (1.0% of their mean size), and 0.04 eV at worst."], "outcome": "The top is a saddle that was converged on DFT's forces, with a negative curvature along its mode. DFT relaxations from its two sides gave the structures before and after it. Those could stop at 0.05 eV/Å, so either may be a shelf and no true minimum.", "top_above_the_reactants_eV": {"covered": {"rev-vdW-DF2": 0.44, "r²SCAN+rVV10": 0.59, "optB88-vdW": 0.43, "RPBE": 0.4, "range": "0.19 eV, 41% of their mean size (0.16 eV without RPBE)"}}, "top_above_the_free_molecule_eV": {"covered": {"rev-vdW-DF2": -2.76, "r²SCAN+rVV10": -2.93, "optB88-vdW": -2.78, "RPBE": 0.3, "range": "3.23 eV, 147% of their mean size (0.17 eV without RPBE)", "signs": "differ, but only by RPBE's"}}, "rates": {"about": "By transition-state theory, at kT/h over the highest in free energy of the top and the two sides, with no tunnelling, diffusion or count of equivalent paths. Where two fragments meet, a constant is per site, and is to be multiplied by both coverages. The adsorbate's atoms vibrate harmonically on a rigid slab, with imaginary modes and those under 50 cm⁻¹ raised to that, which understates the entropy of what is loosely bound. They leave out the layer's own vibrations and the entropy of its arrangements. The products apart have no energy here, so no rise to them is counted.", "°C": [200, 300, 400], "forward": {"rev-vdW-DF2_zero_point_change_to_the_top_eV": -0.07, "rev-vdW-DF2_prefactor_over_the_top_at_300_°C_per_s": "2.2e+13", "log10_rate_constant_per_s": {"rev-vdW-DF2": [9.3, 10.1, 10.6], "r²SCAN+rVV10": [7.7, 8.7, 9.5], "optB88-vdW": [9.5, 10.2, 10.7], "RPBE": [9.8, 10.5, 10.9], "range": [2.1, 1.8, 1.4], "range_without_RPBE": [1.8, 1.5, 1.2]}}, "from_the_gas": {"about": "Of an ideal gas that is trapped at every collision, and then either leaves or takes this step, on 15 sites a nm². It assumes a free way to where the path begins, which may be a ready hole in the layer, so the real chance may be orders of magnitude lower.", "collisions_per_site_and_s_at_10_Pa": [4900.0, 4400.0, 4100.0], "log10_chance_per_collision_if_the_way_in_is_free": {"rev-vdW-DF2": [0.0, 0.0, 0.0], "r²SCAN+rVV10": [0.0, 0.0, 0.0], "optB88-vdW": [0.0, 0.0, 0.0], "RPBE": [-14.3, -13.4, -12.8], "range": [14.3, 13.4, 12.8], "range_without_RPBE": [0.0, 0.0, 0.0]}}}, "in_rev-vdW-DF2": {"apart": {"Mo(N(CH3)2)4*": "Mo to 1 Mo and 2 Si; N to 1 Si (×2)"}, "along_the_path": {"before": {"eV_against_the_top_on_the_structures_mesh": -0.47, "parting_Mo1–N33_Å": 2.39, "bonded": "Mo to 1 Mo and 2 Si; N to 1 Si (×2)"}, "top": {"eV_against_the_top_on_the_structures_mesh": 0.0, "parting_Mo1–N33_Å": 4.01, "bonded": "Mo to 1 Mo and 3 Si; N to 1 Si (×2)"}, "after": {"eV_against_the_top_on_the_structures_mesh": -0.04, "parting_Mo1–N33_Å": 4.21, "bonded": "Mo to 1 Mo and 3 Si; N to 1 Si; N to 1 Mo and 1 Si"}}, "at_the_top": {"bonds_to_the_slab_Å": {"Mo1–Si(s)": [2.61, 2.9, 3.08], "Mo1–Mo(s)": [2.62], "N24–Si(s)": [1.87], "N33–Si(s)": [1.83]}, "own_bonds_Å": {"Mo1–N6": 1.96, "C2–N6": 1.45, "N6–C7": 1.46, "Mo1–N15": 1.98, "C11–N15": 1.45, "N15–C16": 1.46, "Mo1–N24": 2.19, "C20–N24": 1.48, "N24–C25": 1.49, "C29–N33": 1.46, "N33–C34": 1.46}, "bader_charge_e": -0.63, "bader_charges_e": {"Mo1": 1.3, "C2": 0.31, "N6": -1.03, "C7": 0.33, "C11": 0.33, "N15": -1.02, "C16": 0.32, "C20": 0.3, "N24": -1.33, "C25": 0.29, "C29": 0.33, "N33": -1.33, "C34": 0.32}, "work_function_eV": {"the_layer_alone": 4.91, "with_it": 3.6}, "wavenumbers_cm-1": "42 55 74 77 98 104 117 127 145 150 159 163 177 183 196 220 222 237 243 255 256 263 268 274 287 294 303 312 320 340 341 353 365 382 460 497 502 542 555 880 908 930 941 998 1011 1014 1023 1041 1045 1063 1064 1093 1096 1101 1103 1124 1125 1131 1137 1196 1207 1213 1214 1371 1372 1378 1378 1392 1395 1396 1401 1403 1404 1409 1415 1419 1420 1424 1428 1431 1431 1436 1440 1447 1448 1451 1468 2857 2863 2873 2876 2886 2900 2913 2916 2917 2923 2925 2927 2941 2951 2973 2974 2978 2982 3008 3020 3023 3034 3071 3087", "to_the_nearest_spectators_Å": ["H35–H(l) 1.99", "H12–H(l) 2.09", "H13–H(l) 2.30"], "structure_Å": "Mo1 0.00 0.00 1.35; C2 2.58 -1.26 2.39; H3 2.89 -1.01 1.36; H4 3.33 -0.87 3.09; H5 2.56 -2.36 2.49; N6 1.27 -0.69 2.67; C7 0.95 -0.81 4.09; H8 1.68 -0.25 4.71; H9 1.01 -1.87 4.41; H10 -0.06 -0.44 4.30; C11 -2.01 1.98 2.69; H12 -2.72 1.53 2.00; H13 -2.06 3.08 2.55; H14 -2.33 1.76 3.73; N15 -0.66 1.49 2.47; C16 0.23 2.22 3.37; H17 0.18 3.30 3.17; H18 -0.10 2.08 4.42; H19 1.26 1.88 3.27; C20 -2.85 -1.18 2.40; H21 -3.35 -0.35 1.87; H22 -2.71 -0.90 3.45; H23 -3.51 -2.06 2.34; N24 -1.55 -1.49 1.76; C25 -1.08 -2.79 2.29; H26 -1.81 -3.58 2.04; H27 -0.97 -2.73 3.38; H28 -0.11 -3.06 1.84; C29 3.89 2.02 2.32; H30 3.46 1.70 3.29; H31 4.25 1.12 1.80; H32 4.76 2.66 2.54; N33 2.92 2.74 1.52; C34 2.59 4.00 2.18; H35 3.47 4.67 2.20; H36 1.77 4.53 1.67; H37 2.29 3.83 3.23; Mo(s) 0.46 0.13 -1.23; Si(s) -1.95 1.02 -0.54; Si(s) -1.62 -1.44 -0.10; Si(s) 2.00 2.00 0.12; H(l) 5.29 4.95 1.45; H(l) -4.68 2.02 1.47; H(l) -2.59 3.78 0.42"}}, "notes": ["On the clean face's lowest proposed path DFT found no saddle, as it only falls towards the products, so there is no top to compare."], "doubts": ["The barrier to getting through the layer from the gas has no estimate here, and may be what limits this step.", "Some of these results are doubtful; see the notes after them."], "notes_on_the_results": {"doubts": ["On a rigid slab the saddle has no imaginary mode, so its lowest one is left out of the rates.", "The top, with the layer, moves an atom of the slab by about 0.77 Å, so it doesn't simply lie on the face as that was cut."]}, "run_times": ["a search for a fragment's layers with the learned potential PET-MAD (151 atoms): 2,622 s on 16 vCPUs (AMD EPYC).", "anneals by molecular dynamics, and relaxations with a learned potential, and not DFT (120 atoms): 87 s on one shared H100.", "relaxations with a learned potential, and not DFT (120 atoms): 2 s on one shared H100.", "rev-vdW-DF2 relaxation of a slab in our DFT code, 5 runs (120 atoms): 91 to 256 s each on 16 vCPUs (AMD EPYC, Intel Xeon).", "rev-vdW-DF2 single point on a slab in our DFT code, with a search for lower electronic states, 4 runs (120 to 157 atoms): 25 to 339 s each on 16 vCPUs (AMD EPYC, Intel Xeon).", "a search for a fragment's poses with the learned potential PET-MAD (149 atoms): 2,435 s on 16 vCPUs (AMD EPYC).", "a search for a step's saddles with the learned potential PET-MAD, 3 runs (149 to 157 atoms): 4,297 to 5,745 s each on 16 vCPUs (AMD EPYC, Intel Xeon).", "a search for a fragment's poses among spectators with the learned potential PET-MAD (157 atoms): 1,037 s on 16 vCPUs (AMD EPYC).", "rev-vdW-DF2 search for a saddle and its ends in our DFT code, with the learned potential PET-MAD choosing the steps, 3 runs (157 atoms): 1,630 to 15,449 s each on 16 vCPUs (AMD EPYC, Intel Xeon).", "r²SCAN+rVV10 single point on a slab in our DFT code, with a search for lower electronic states, 2 runs (120 to 157 atoms): 76 to 187 s each on 16 vCPUs (AMD EPYC, Intel Xeon).", "optB88-vdW single point on a slab in our DFT code, with a search for lower electronic states, 2 runs (120 to 157 atoms): 40 to 56 s each on 16 vCPUs (AMD EPYC, Intel Xeon).", "RPBE single point on a slab in our DFT code, with a search for lower electronic states, 2 runs (120 to 157 atoms): 32 to 77 s each on 16 vCPUs (AMD EPYC, Intel Xeon).", "rev-vdW-DF2 relaxation of a held top in our DFT code, with the learned potential PET-MAD choosing the steps (157 atoms): 337 s on 16 vCPUs (AMD EPYC).", "rev-vdW-DF2 force constants of an adsorbate by finite differences in our DFT code, 7 runs (157 atoms): 921 to 2,336 s each on 16 vCPUs (Intel Xeon)."]}